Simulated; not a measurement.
{"formula": "HfO2", "crystal": "monoclinic HfO2", "space_group": "P2_1/c", "property": "how much a point defect lowers the lattice thermal conductivity", "of": {"defect": "Fe between the atoms", "charge": 2, "unpaired_electrons": 2, "masses_amu": {"Fe": 55.8}, "1e20_per_cm3_as_percent_of_the_atoms": 0.11}, "series": ["Defects between the atoms in monoclinic HfO2, at a charge of +2, as scatterers of heat", "Fe between the atoms in monoclinic HfO2, at each charge, as a scatterer of heat", "Fe between the atoms in different crystals, at a charge of +2, as a scatterer of heat"], "method": {"programs": "VASP 6.6.1 for the forces, phono3py 4.13 for three-phonon scattering and the Boltzmann equation, FourPhonon 1.3 for four-phonon scattering, and our own scripts for the sum over the three lowest branches, isotope scattering (by Tamura's formula), relaxations, force constants and T-matrix", "steps": ["The defect's spin and starting structure were taken from a separate search of ours in VASP, among several structures. By that search's energies in r²SCAN, set against HSE06's band edges, this is its stable charge for Fermi levels from 1.98 to 3.27 eV above the valence-band top, in a gap of 5.68 eV.", "It was relaxed in r²SCAN in supercells of 72 and 144 sites, and from r²SCAN's structure in HSE06 and in PBEsol in 72, each at that method's own lattice constants, in a uniform background charge, with its spin held. Its distances and stretching constants are given for the large supercell in r²SCAN, and for the small one in the other two.", "In each of those, force constants were calculated for the guest and its first neighbours, and for any far-moved or spin-bearing atoms and their neighbours, by moves of ±0.02 Å, with symmetry used for equivalent atoms. In r²SCAN's small supercell that was done for the nearest 17 atoms, out to about the second neighbours, and every method takes the outer ones' part from there. HSE06 and PBEsol take the change from the small supercell to the large one from r²SCAN. Further out, to about 9 Å, the change in the force constants comes from the defect's strain and the pure crystal's third-order constants.", "Each phonon's rate of scattering is the T-matrix's, which holds to all orders for one defect in an endless crystal (after Mingo and others, 2010). It's averaged over the defect's orientations, multiplied by the concentration, and added to the phonon's other rates. A rate that is given for a frequency is a weighted mean over the phonons within about 12% of it, each scaled to it as the fourth power (or within about 20% and as the square, for the pure crystal's). So near a sharp resonance it can be far from the rate at that very frequency. Mass and bonds interfere, so their separate parts don't add up to the whole. A resonance here is a frequency at which one scattering channel's phase shift rises through an odd multiple of π/2, where that channel scatters as strongly as it can. It may be sharp or very broad, and is counted only if the shift goes on by at least 0.1π before it falls back. The shifts are found with the crystal's spectrum smoothed over about 0.2% of its highest frequency, so a resonance that needs a sharper feature of that spectrum, such as a flat band's edge, isn't counted. In 200 tests on coarser grids of frequencies and wavevectors, 96% gave the same result within 3%. In the others the lowest resonance moved by up to 60%, or was found on only one grid.", "The pure crystal was relaxed in each method, at 0 K and with no thermal expansion. HSE06's was relaxed in r²SCAN with the hybrid's change in the forces and stress added, as found in a supercell of 72 atoms.", "Its harmonic force constants come from moving each atom by ±0.02 Å, in r²SCAN in a supercell of 144 atoms. HSE06's and PBEsol's are those, plus the method's own difference from r²SCAN in 72 atoms. Each supercell has one k-point, away from Γ, and a cutoff of 420 eV. The dipoles' long-range part has VASP's Born charges in PBEsol, and the electronic permittivity in r²SCAN from our DFT code. It's multiplied by 1.03 in HSE06 and 0.92 in PBEsol, as fitted to their distant force constants.", "Its third- and fourth-order constants were fitted to the forces in small, randomly shaken supercells, in r²SCAN and in PBEsol. HSE06 has no fit of its own. It takes r²SCAN's, with the third order multiplied by 1.02, the ratio of the two methods' cubic forces in one shaken supercell.", "The conductivity is the lattice's alone, with three-phonon, four-phonon and natural isotope scattering, and is a mean over directions unless one is named. Relaxation times were summed over a mesh of 2,197 wavevectors, except in the three lowest branches, which our own script summed over 6,000 distinct ones that crowd towards Γ. There the three- and four-phonon rates are interpolated, with the three-phonon ones near Γ calculated on meshes two and four times as fine. For longer waves than were calculated, both are taken to fall as the square of the frequency. What the full solution of the Boltzmann equation adds to the relaxation times' result was taken from a mesh of 125 wavevectors, and the tunnelling between branches was added."], "known_error": "This method missed our pass mark against measurements at 300 K. For 11 impurities that give few free carriers, r²SCAN's added thermal resistivity is typically off by a factor of 1.6, either way, where the mark was 1.5. The worst three are off by 2.5 to 3, and the conductivity itself typically by 22%. Of 21 pairs of their samples that differ clearly, 15 are in the right order. A twelfth impurity gave no result. No oxide or interstitial is in that check. It's much worse for dopants that give free carriers. For five in Si, 3C-SiC and GaN, the measured added resistivity is typically four times r²SCAN's, and can be far more, probably because the carriers' own scattering is left out. So these values aren't those of a crystal with that many free carriers. The change in the force constants is cut off beyond the nearest atoms, in every method alike. Against r²SCAN's own forces for a frozen sound wave, on ten dopants, that put the bonds' part of the scattering off by about 10% in the middle of the acoustic band, and by a typical factor of 1.5 (2.7 at worst) at the lowest frequencies tested, either way. Against published calculations of 12 defects, r²SCAN's added resistivity is within 40% for nine. For three shallow dopants it's about two to four times smaller than theirs, which we haven't explained."}, "results": {"r²SCAN": {"mean_conductivity_at_300_K_without_free_carriers_W_per_m_K": {"pure": 13.1, "1e17 per cm³": 13.1, "1e18 per cm³": 13.0, "1e19 per cm³": 12.8, "1e20 per cm³": 11.0, "1e21 per cm³": 6.25}, "defects_per_cm3_that_lower_it_by": {"a tenth": 5.7e+19, "half": 8.8e+20}, "with_1e20_defects_per_cm3": {"fall_at_300_K_percent": 16, "added_thermal_resistivity_at_300_K_m_K_per_kW": 14, "conductivity_at_300_K_with_part_of_the_scattering_W_per_m_K": {"the change of the bonds alone, as if the guest had no mass": 11.2}, "other_conductivities_W_per_m_K": {"along a, at 300 K": {"pure": 13.1, "with_defects": 11.1}, "along b, at 300 K": {"pure": 14.9, "with_defects": 12.5}, "across a and b, at 300 K": {"pure": 11.2, "with_defects": 9.55}, "at 200 K": {"pure": 21.7, "with_defects": 16.5}, "at 400 K": {"pure": 9.51, "with_defects": 8.45}, "at 600 K": {"pure": 6.32, "with_defects": 5.88}, "with boundaries that limit free paths to 20 nm, at 300 K": {"pure": 5.41, "with_defects": 4.69}, "with boundaries that limit free paths to 100 nm, at 300 K": {"pure": 8.42, "with_defects": 7.03}, "with boundaries that limit free paths to 1000 nm, at 300 K": {"pure": 11.4, "with_defects": 9.45}}, "below_which_half_of_the_heat_is_carried_by_relaxation_times_at_300_K": {"frequency_THz": {"pure": 2.3}, "free_path_nm": {"pure": 41}}, "mean_scattering_rates_of_phonons_at_300_K_per_ns": {"1.5 THz": {"by_the_defects": 3.7, "by_their_bonds_alone": 3.7, "in_the_pure_crystal": 40}, "2 THz": {"by_the_defects": 9.7, "by_their_bonds_alone": 9.4, "in_the_pure_crystal": 61}, "3 THz": {"by_the_defects": 57, "by_their_bonds_alone": 42, "in_the_pure_crystal": 120}, "4 THz": {"by_the_defects": 81, "by_their_bonds_alone": 71, "in_the_pure_crystal": 180}, "6 THz": {"by_the_defects": 110, "by_their_bonds_alone": 110, "in_the_pure_crystal": 330}, "8 THz": {"by_the_defects": 92, "by_their_bonds_alone": 96, "in_the_pure_crystal": 670}}}, "lowest_resonance": {"frequency_THz": 4.6}, "the_guest's_neighbours": [{"to": "2 O", "distance_Å": 1.87, "stretching_constant_eV_per_Å2": 11.7}, {"to": "2 O", "distance_Å": 1.9, "stretching_constant_eV_per_Å2": 10.4}, {"to": "2 Hf", "distance_Å": 2.51, "stretching_constant_eV_per_Å2": 7.3}], "principal_stiffnesses_against_moving_that_atom_alone_eV_per_Å2": {"Fe": [7.6, 32.5, 34.5]}}, "HSE06": {"no_result": "The electrons didn't reach self-consistency in HSE06 by any of the solvers that were tried. "}, "PBEsol": {"mean_conductivity_at_300_K_without_free_carriers_W_per_m_K": {"pure": 13.2, "1e17 per cm³": 13.2, "1e18 per cm³": 13.2, "1e19 per cm³": 12.9, "1e20 per cm³": 11.0, "1e21 per cm³": 6.1}, "defects_per_cm3_that_lower_it_by": {"a tenth": 5e+19, "half": 7.9e+20}, "with_1e20_defects_per_cm3": {"fall_at_300_K_percent": 17, "added_thermal_resistivity_at_300_K_m_K_per_kW": 16, "conductivity_at_300_K_with_part_of_the_scattering_W_per_m_K": {"the change of the bonds alone, as if the guest had no mass": 11.2}, "other_conductivities_W_per_m_K": {"along a, at 300 K": {"pure": 13.0, "with_defects": 10.8}, "along b, at 300 K": {"pure": 15.4, "with_defects": 12.7}, "across a and b, at 300 K": {"pure": 11.3, "with_defects": 9.42}, "at 200 K": {"pure": 22.2, "with_defects": 16.4}, "at 400 K": {"pure": 9.56, "with_defects": 8.37}, "at 600 K": {"pure": 6.33, "with_defects": 5.84}, "with boundaries that limit free paths to 20 nm, at 300 K": {"pure": 5.37, "with_defects": 4.61}, "with boundaries that limit free paths to 100 nm, at 300 K": {"pure": 8.44, "with_defects": 6.92}, "with boundaries that limit free paths to 1000 nm, at 300 K": {"pure": 11.4, "with_defects": 9.32}}, "below_which_half_of_the_heat_is_carried_by_relaxation_times_at_300_K": {"frequency_THz": {"pure": 2.3}, "free_path_nm": {"pure": 42}}, "mean_scattering_rates_of_phonons_at_300_K_per_ns": {"1.5 THz": {"by_the_defects": 4.2, "by_their_bonds_alone": 4.1, "in_the_pure_crystal": 40}, "2 THz": {"by_the_defects": 13, "by_their_bonds_alone": 11, "in_the_pure_crystal": 60}, "3 THz": {"by_the_defects": 59, "by_their_bonds_alone": 47, "in_the_pure_crystal": 120}, "4 THz": {"by_the_defects": 79, "by_their_bonds_alone": 71, "in_the_pure_crystal": 180}, "6 THz": {"by_the_defects": 110, "by_their_bonds_alone": 110, "in_the_pure_crystal": 320}, "8 THz": {"by_the_defects": 94, "by_their_bonds_alone": 92, "in_the_pure_crystal": 670}}}, "lowest_resonance": {"frequency_THz": 4.6}, "the_guest's_neighbours": [{"to": "4 O", "distance_Å": 1.88, "stretching_constant_eV_per_Å2": 11.0}, {"to": "2 Hf", "distance_Å": 2.5, "stretching_constant_eV_per_Å2": 7.1}], "principal_stiffnesses_against_moving_that_atom_alone_eV_per_Å2": {"Fe": [7.5, 30.7, 34.3]}}}, "agreement": "At 300 K, 1e20 of these defects per cm³ lower the mean conductivity by 16% in r²SCAN and 17% in PBEsol. So the methods agree closely on the added resistivity, whose largest value is 1.10 times the smallest. The lowest resonance is at 4.6 THz in r²SCAN and 4.6 THz in PBEsol.", "structure": {"host": {"cell_in_Å": {"r²SCAN": {"a": 5.09, "b": 5.158, "c": 5.266, "β": 99.473}, "HSE06": {"a": 5.091, "b": 5.147, "c": 5.263, "β": 99.523}, "PBEsol": {"a": 5.075, "b": 5.156, "c": 5.243, "β": 99.625}}, "sites_in_r²SCAN": [["Hf", "4e", 0.2237, 0.0417, 0.2922], ["O", "4e", 0.0523, 0.7422, 0.5209], ["O", "4e", 0.4295, 0.1655, 0.6568]], "starting_structure": "a measured one from the Crystallography Open Database"}, "the_guest's_place_in_r²SCAN_as_fractions_of_the_cell": [0.5, 0.0, 0.0], "nearby_atoms_in_r²SCAN_in_Å_from_the_guest_with_x_along_a_and_y_in_the_plane_of_a_and_b": [["Fe", 0.0, 0.0, 0.0], ["O", -0.47, 1.63, 0.8], ["O", 0.47, -1.63, -0.8], ["O", 0.01, -0.83, 1.7], ["O", -0.01, 0.83, -1.7], ["Hf", -1.88, 0.21, 1.65], ["Hf", 1.88, -0.21, -1.65], ["O", -2.31, -1.25, 0.14], ["O", 2.31, 1.25, -0.14], ["Hf", 1.28, -2.43, 1.09], ["Hf", -1.28, 2.43, -1.09], ["O", -2.82, 1.27, -0.06], ["O", 2.82, -1.27, 0.06], ["Hf", 1.28, 2.82, 1.08], ["Hf", -1.28, -2.82, -1.08], ["O", 1.85, 1.33, 2.47], ["O", -1.85, -1.33, -2.47]]}, "notes": {"on all the methods": ["These values are for this defect alone, spread at random, with no clusters or precipitates. The higher concentrations may be far more than the crystal can dissolve.", "A charged defect comes with free carriers or with other defects that balance its charge, and their own scattering is left out, as is any heat that carriers conduct. For a shallow dopant, the free carriers can scatter more than the dopant does.", "The charge's pull on the ions is included only within the supercell. In 16 tests in r²SCAN, carrying it on to 11 Å by Coulomb's law typically raised the added resistivity by about 10% (from −4 to +21%), so it's probably a little low here, unless other charges screen that pull. The rates at the lowest frequencies typically rose by half, and at most nearly threefold, while some others fell. In 56 more tests it moved the lowest resonance by over 10% in about a tenth, and at most by a factor of two.", "Scattering by the defect's spin, or by its hopping between equivalent distortions, is left out.", "Spin–orbit coupling is left out.", "In r²SCAN, the added resistivity at 1e20 per cm³ changes by 0.78% without the finest mesh of wavevectors, by relaxation times, and by 6.8% if the second neighbours' own force constants come from the strain alone.", "One of the pure crystal's shear moduli can be found from its long waves in two ways, which elasticity requires to agree. As speeds of sound, they differ by 9% in r²SCAN, probably from errors in the supercell's most distant force constants. ", "The fit of r²SCAN's third-order constants leaves 9.4% of the cubic forces unexplained, against 3 to 6% in most of our crystals, so the pure crystal's scattering is less sure.", "The pure crystal's own force constants and scattering rates were calculated once beforehand, in 731 core-hours, which the runs below leave out.", "VASP prints its BRMIX warning once in a charged cell's first, rough run, since that starts from neutral atoms' density. That one is harmless."], "on PBEsol": ["Its highest filled level lies only 0.35 eV below the lowest empty one of that spin. The force constants are sensitive to that gap, and phonons may also scatter by exciting the electrons, which is left out."]}, "run_times": ["r²SCAN relaxation in VASP (73 atoms): 1,400 s on 16 vCPUs (AMD EPYC).", "r²SCAN force constants in VASP, 5 runs (73 atoms): 1,569 to 2,440 s each on 16 vCPUs (Intel Xeon).", "the change in the force constants, and the supercell's stability, 3 runs: 2 s each on 4 vCPUs (AMD EPYC).", "r²SCAN relaxation in VASP, 2 runs (145 atoms): 1,945 to 2,867 s each on 32 vCPUs (Intel Xeon).", "r²SCAN force constants in VASP, 4 runs (145 atoms): 5,701 to 7,580 s each on 32 vCPUs (AMD EPYC, Intel Xeon).", "the T-matrix, and the Boltzmann equation in phono3py, 2 runs: 189 to 266 s each on 16 vCPUs (AMD EPYC, Intel Xeon).", "the scattering's phase shifts, for any resonances, 2 runs: 65 to 77 s each on 16 vCPUs (AMD EPYC).", "HSE06 relaxation in VASP (73 atoms): 11,647 s on 32 vCPUs (AMD EPYC).", "a relaxation in VASP, with no result: 17,391 s on 32 vCPUs (AMD EPYC).", "PBEsol relaxation in VASP (73 atoms): 487 s on 16 vCPUs (AMD EPYC).", "PBEsol force constants in VASP (73 atoms): 1,794 s on 16 vCPUs (AMD EPYC)."]}